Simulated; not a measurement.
{"formula": "Na2MnThSe4", "space_group": "P2/m", "property": "band gap", "method": {"name": "HSE06, without phonons or spin–orbit coupling, but for the values that name the coupling", "program": "dft", "known_error": "In our tests on eight chalcogenides of divalent manganese, HSE06 missed the measured gap by 0.3 eV on average, and was about 1 eV too narrow in the one oxide."}, "notes": ["Whether the gap is direct is judged in the zone of the magnetic cell, which is twice as large as the crystal's primitive cell and folds its bands.", "That is with the moments along c, and is only an estimate, since a magnet's band edges may be other states in the two methods.", "The remaining notes are on the crystal's structure and ground state.", "r²SCAN+rVV10 can choose the wrong magnetic order, or give one to a crystal that really has none."], "structure": {"cell": {"a": 6.962, "b": 4.155, "c": 7.295, "beta": 109.17}, "sites": [["Na", "1a", 0, 0, 0], ["Na", "1e", 0.5, 0.5, 0], ["Mn", "1f", 0, 0.5, 0.5], ["Th", "1g", 0.5, 0, 0.5], ["Se", "2m", 0.2286, 0, 0.7229], ["Se", "2n", 0.2461, 0.5, 0.2613]], "relaxed_in": "r²SCAN+rVV10", "starting_structure": "a calculated one from the Alexandria database"}, "values": {"band_gap_eV": 1.99, "gap_type": "direct", "least_direct_gap_eV": 1.99, "band_gap_with_spin_orbit_eV": 1.99}, "ground_state": {"method": "r²SCAN+rVV10", "program": "dft", "energy_above_hull_meV_per_atom": 41, "band_gap_eV": 1.45, "band_gap_with_spin_orbit_eV": 1.45, "magnetic_order": "antiferromagnetic"}, "notes_on_the_results": {"notes": ["Spin–orbit coupling doesn't change the gap in r²SCAN+rVV10 on this structure, and so is taken not to change HSE06's."]}, "run_times": {"this_property": ["HSE06 single point with band energies (16 atoms, 20 k-points, bands at 7 k-points, spin-polarised): 29 s on 16 vCPUs (AMD EPYC)."]}}